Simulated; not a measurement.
{"formula": "GaAl2N3", "space_group": "Cc", "property": "point defect", "of": {"defect": "interstitial H"}, "method": {"name": "DD-RSH-CAM supercell at one k-point, with the atoms held where r²SCAN left them after a search in PBEsol, and corrected for its size", "program": "VASP 6.6.1, with our DFT code for the band gap and the permittivities, and pydefect 0.10.1 for the correction", "known_error": "Hydrogen's levels were 0.13 eV from measured ones on average in eight semiconductors, though in wide gaps it came out deep where a shallow state is also seen."}, "notes": ["Charges from +1 to −1 were calculated, in a supercell of 96 atoms whose images lie 10.8 Å apart. There, at one mean-value k-point, away from Γ, VASP relaxed eleven defect structures with PBEsol, and then, with r²SCAN, the best at each charge that the defect held. A relaxation stops, often at its first step in the second functional, once it is predicted to gain under 4 meV more in the first or 8 meV in the second, and that gain is counted. One that runs out of steps may have up to 50 meV left. The size correction (after Kumagai and Oba) uses a static permittivity of 8.5 to 8.6 by axis.", "VASP then ran DD-RSH-CAM on four of the defect's structures and on the perfect cell, with the atoms held. Those are the states that were stable in r²SCAN or might become so, and the hybrid hasn't tested any other charge. The valence-band top is the perfect cell's highest level, moved by r²SCAN's step from its k-point to the true top, and the gap of 5.3 eV is DD-RSH-CAM's by our DFT code. DD-RSH-CAM's share of exact exchange falls from 100% at short range to 22% at long range, which is the inverse of the crystal's electronic permittivity, and is half way between at 0.3 Å.", "Only its likeliest places were calculated, so a lower one may have been missed. Only the nearest neighbours are listed, so longer bonds may be left out.", "The remaining notes are on the crystal's structure and ground state.", "The gap in r²SCAN is typically 20 to 30% too narrow, by our tests."], "values": {"host_band_gap_eV": 5.34, "stable_charges": [1, -1], "transition_levels": [{"charges": "+1/-1", "above_valence_band_eV": 3.58, "below_conduction_band_eV": 1.76}]}, "structure": {"cell": {"a": 5.403, "b": 9.359, "c": 5.404, "beta": 109.48}, "sites": [["Ga", "4a", 0, 0.0844, 0], ["Al", "4a", 0, 0.2512, 0.4998], ["Al", "4a", 0.4993, 0.0831, 0.4998], ["N", "4a", 0.3692, 0.4123, 0.118], ["N", "4a", 0.3716, 0.245, 0.6281], ["N", "4a", 0.3837, 0.083, 0.1286]], "relaxed_in": "r²SCAN", "starting_structure": "a calculated one from the Alexandria database"}, "ground_state": {"method": "r²SCAN", "program": "our DFT code", "energy_above_hull_meV_per_atom": 18, "magnetic_order": "none"}, "notes_on_the_results": {"notes": ["As the Fermi level rises through the gap, the defect's charge goes from +1 to −1. (+1/−1) lies 3.58 eV above the valence-band top and 1.76 eV below the conduction-band bottom. It takes more than one electron at once (negative U), and there the charge 0 lies 1.06 eV higher.", "Counting from the valence-band top, the study from r²SCAN's energies, in HSE06's gap of 4.6 eV, has (+1/−1) at 2.99 eV. That puts (+1/−1) 1.57 eV below HSE06's conduction-band bottom.", "At a charge of +1, it has 1 N at 1.05 Å. At a charge of −1, it has 3 Al at 1.76 to 1.80 Å and 1 Ga at 1.88 Å.", "The remaining notes are on the crystal's structure and ground state.", "Another structure of this formula, one from the Materials Project in space group Cm, lies 12 meV per atom below the crystal."]}, "run_times": {"this_property": ["Our DFT code, r²SCAN DFPT permittivity and Born charges with their ground state (12 atoms, 80 k-points, further k-points of its own for the field's response): 24 s on 16 vCPUs (Intel Xeon).", "Our DFT code, RPA@r²SCAN dielectric matrix at one q-point with its ground state (12 atoms, 5 k-points, 1,156 empty bands, 150 eV screening cutoff): 19 s on 16 vCPUs (AMD EPYC).", "Our DFT code, DD-RSH-CAM single point (12 atoms, 36 k-points): 33 s on 16 vCPUs (AMD EPYC).", "Our DFT code, DD-RSH-CAM's screened stand-in single point with band energies (12 atoms, 36 k-points, bands at 1 k-point): 29 s on 16 vCPUs (AMD EPYC).", "Our DFT code, r²SCAN single point (12 atoms, 80 k-points): 8 s on 4 vCPUs (AMD EPYC).", "Our DFT code, HSE06 single point with band energies (12 atoms, 36 k-points, bands at 1 k-point): 21 s on 16 vCPUs (AMD EPYC).", "Our DFT code, r²SCAN single point with band energies (12 atoms, 135 k-points, bands at 4 k-points): 12 s on 4 vCPUs (AMD EPYC).", "Our DFT code, r²SCAN DFPT Γ-point phonons, permittivity and Born charges with their ground state (12 atoms, 80 k-points, further k-points of its own for the field's response): 26 s on 16 vCPUs (AMD EPYC).", "pydefect, finite-size charge corrections, 20 runs: 2 to 3 s each on 4 vCPUs (AMD EPYC), summing to 46 s.", "Its runs, timed or not, include those on the perfect crystal, and the semilocal search for the defect's structures."]}}